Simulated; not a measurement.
{"material": "amorphous Ge₃₇Se₅₇Te₆", "family": "selector and phase-change alloys", "design": {"base": "Se", "second": "Ge", "second_percent": 37, "third": "Te", "third_percent": 6, "fourth": null, "fourth_percent": 0}, "nominal_atomic_percent": {"Ge": 37.0, "Se": 57.0, "Te": 6.0}, "method": "One cell of this glass, which learned potentials quenched from the melt and DFT then relaxed. One cell's values scatter about the glass's. The melts were cooled under a load, which was chosen to bring six trial glasses near their measured densities. So fast a quench leaves more disorder than a real glass has, and the composition may really crystallise or unmix. VASP then calculated the cells in r²SCAN+rVV10 at one k-point, without spin. A cell counts as relaxed if no force is over 0.15 eV/Å. A learned potential proposes how the ions follow a strain or a field, and directions in which it slides are pinned. That can leave one cell's modulus a fifth too high. The moduli are Voigt's averages, an upper bound. Neighbours are counted within 0.4 Å of the sum of their covalent radii but not across four-membered rings, and their means are over the atoms. The mean bond length averages each kind of bond's median. The formation energy is from the elements' crystals and molecules, whose runs had their own cutoff and k-meshes, with no correction. The electrons' responses are plain r²SCAN's. The spectrum is of independent electrons on a finer mesh, with the empty bands raised by HSE06's shift. Tauc's line is fitted where α is 100,000 to 400,000 per cm. The index is at 1550 nm, from that spectrum alone. The index leaves out the defects' absorption, below the Tauc gap or under 0.25 eV in r²SCAN. A nearly gapless cell's index can be a fifth from the others'.", "check_against_measurements": {"summary": "Against measurements on chalcogenide films and glasses, this method's mean error, and its root-mean-square error in a change, were: density 3% low and 4% (32 cases, and 1 with no value); Young's modulus 14% low and 20% (32 cases); index 7% high and 11% (18 cases); dielectric constant κ 4% high and 24% (8 cases, and 2 with no value); Tauc gap 22% low and 29% (27 cases). Over amorphous materials of all sorts, they were 1% high and 2% for 50 bond lengths, and 1% high and 13% for 53 coordination numbers. Between like materials the Tauc gap did no better than predicting no change. There were too few cases to judge dielectric constant κ. No formation energy or thermal conductivity was compared.", "properties": {"density": {"bar": "met", "least_change_taken_as_resolved": "10%"}, "Young's modulus": {"bar": "missed, with an error in a change of 20%, against a bar of 13% and 44% for predicting no change", "least_change_taken_as_resolved": "22%"}, "refractive index": {"bar": "missed, with an error in a change of 11%, against a bar of 3.5% and 22% for predicting no change", "least_change_taken_as_resolved": "13%"}, "mean bond length": {"bar": "missed, with an error in a change of 2.7% among films, against a bar of 2% and 22% for predicting no change", "least_change_taken_as_resolved": "4%"}, "mean coordination number": {"bar": "missed, with an error in a change of 13% (15% among films), against a bar of 10% and 69% for predicting no change", "least_change_taken_as_resolved": "17%"}}, "failed": {"Tauc gap, between like materials": "an error in a change of 29%, against a bar of 9% and 24% for predicting no change"}}, "atoms_in_the_cell": {"Ge": 37, "Se": 57, "Te": 6}, "density_g_per_cm3": 4.467, "youngs_modulus_gpa": 19.905, "mean_coordination": 2.7, "mean_bond_length_angstrom": 2.422, "formation_energy_ev_per_atom": -0.169, "static_dielectric_constant": 11.548, "refractive_index": 2.75, "tauc_gap_ev": 1.199, "bulk_modulus_gpa": 15.919, "shear_modulus_gpa": 7.706, "electronic_dielectric_constant": 7.267, "hse06_gap_between_levels_at_gamma_ev": 1.438, "failures": [], "structure_from_the_learned_potential": {"cubic_cell_side_angstrom": 14.284, "positions_angstrom": {"Ge": [[10.806, 7.605, 0.624], [3.466, 12.961, 7.757], [1.416, 10.902, 1.163], [2.393, 1.681, 7.546], [7.549, 5.905, 13.96], [1.442, 3.693, 13.564], [8.142, 6.225, 6.224], [13.927, 7.138, 12.74], [6.768, 8.695, 5.457], [2.654, 5.171, 5.708], [2.581, 6.055, 11.167], [14.237, 13.854, 5.617], [6.438, 13.239, 0.873], [6.767, 11.982, 5.093], [6.464, 0.902, 6.685], [13.027, 1.19, 13.912], [8.568, 0.46, 3.587], [6.789, 0.432, 12.528], [13.043, 0.351, 7.828], [10.374, 12.112, 9.717], [0.338, 7.742, 6.478], [13.451, 11.3, 7.443], [10.496, 9.484, 11.692], [9.839, 3.535, 4.767], [3.919, 8.802, 11.32], [4.248, 10.678, 2.482], [11.421, 6.867, 5.595], [14.105, 12.825, 12.332], [5.398, 2.958, 4.756], [10.743, 2.603, 10.657], [7.201, 8.769, 12.929], [2.724, 4.021, 2.944], [13.467, 8.545, 3.045], [12.007, 1.058, 3.105], [7.379, 1.301, 9.033], [13.988, 3.874, 10.508], [7.28, 2.84, 12.274]], "Se": [[6.36, 7.739, 0.622], [8.411, 3.893, 6.633], [9.048, 10.14, 13.513], [1.153, 1.428, 14.114], [8.539, 2.739, 2.972], [0.876, 4.316, 4.415], [5.843, 12.866, 7.331], [6.784, 13.699, 10.421], [1.175, 8.348, 4.353], [11.655, 2.1, 5.234], [10.716, 5.486, 3.814], [10.446, 13.529, 2.803], [13.58, 9.048, 8.175], [7.729, 6.79, 11.74], [2.869, 9.02, 1.51], [8.553, 14.143, 5.881], [4.265, 5.583, 3.995], [1.679, 11.395, 13.195], [5.711, 10.228, 11.815], [13.56, 4.59, 13.091], [0.285, 2.518, 7.807], [6.382, 10.924, 1.448], [4.794, 14.069, 13.687], [2.654, 5.03, 0.828], [2.524, 14.212, 5.839], [2.731, 12.487, 2.476], [8.302, 10.323, 6.09], [9.509, 5.46, 0.858], [7.801, 7.103, 4.017], [4.414, 6.916, 9.938], [12.74, 13.208, 0.091], [11.672, 8.973, 4.549], [3.935, 3.477, 6.939], [11.733, 4.436, 9.587], [9.795, 1.283, 8.927], [11.242, 12.103, 7.328], [2.404, 6.862, 7.315], [2.234, 10.223, 10.39], [11.921, 2.558, 1.239], [6.193, 3.966, 14.04], [12.621, 1.291, 11.49], [3.723, 1.942, 3.2], [13.455, 10.635, 1.859], [0.288, 12.892, 8.836], [2.895, 7.512, 13.039], [8.414, 13.796, 14.016], [14.256, 0.38, 3.329], [0.072, 11.523, 5.279], [9.922, 7.28, 7.343], [13.275, 5.81, 6.592], [6.213, 7.154, 7.223], [9.597, 3.163, 12.653], [9.358, 9.766, 9.687], [2.874, 3.748, 11.648], [3.446, 0.493, 9.322], [6.313, 0.086, 2.929], [0.442, 6.451, 10.247]], "Te": [[13.256, 6.516, 1.502], [12.554, 10.946, 11.052], [4.506, 9.917, 4.962], [11.222, 7.025, 12.221], [6.477, 3.572, 9.953], [3.059, 10.378, 7.987]]}}, "structure_relaxed_by_dft": {"cubic_cell_side_angstrom": 14.353, "positions_angstrom": {"Ge": [[10.794, 7.595, 0.668], [3.477, 12.983, 7.727], [1.535, 10.886, 1.179], [2.403, 1.659, 7.521], [7.535, 5.997, 14.045], [1.387, 3.813, 13.545], [8.214, 6.222, 6.272], [13.907, 7.223, 12.859], [6.787, 8.719, 5.661], [2.649, 4.985, 5.658], [2.462, 6.282, 11.175], [14.344, 13.872, 5.564], [6.49, 13.371, 1.016], [6.913, 11.982, 5.264], [6.52, 0.923, 6.814], [13.103, 1.204, 13.951], [8.604, 0.432, 3.734], [6.805, 0.509, 12.707], [13.081, 0.22, 7.766], [10.45, 12.089, 9.719], [0.364, 7.658, 6.472], [13.575, 11.274, 7.399], [10.488, 9.516, 11.768], [9.896, 3.534, 4.757], [3.833, 9.071, 11.449], [4.377, 10.737, 2.558], [11.489, 6.853, 5.585], [14.184, 12.878, 12.37], [5.46, 2.999, 4.425], [10.77, 2.589, 10.742], [7.181, 8.909, 13.053], [2.712, 3.991, 2.763], [13.599, 8.527, 3.063], [12.056, 1.027, 3.091], [7.443, 1.275, 9.165], [13.99, 3.987, 10.526], [7.277, 2.901, 12.382]], "Se": [[6.402, 7.846, 0.691], [8.513, 3.879, 6.663], [9.071, 10.288, 13.561], [1.16, 1.539, 14.144], [8.613, 2.681, 2.961], [0.912, 4.1, 4.327], [5.87, 12.925, 7.409], [6.829, 13.792, 10.62], [1.251, 8.269, 4.357], [11.758, 2.131, 5.203], [10.659, 5.531, 3.803], [10.46, 13.563, 2.879], [13.729, 9.036, 8.172], [7.67, 6.935, 11.828], [3.062, 9.054, 1.532], [8.674, 14.248, 6.04], [4.285, 5.467, 3.927], [1.742, 11.57, 13.306], [5.678, 10.417, 12.02], [13.535, 4.648, 13.131], [0.292, 2.461, 7.823], [6.523, 11.027, 1.531], [4.832, 14.155, 13.895], [2.531, 5.195, 0.758], [2.542, 14.258, 5.793], [2.83, 12.514, 2.463], [8.347, 10.305, 6.382], [9.471, 5.454, 0.859], [7.791, 7.187, 4.112], [4.217, 7.289, 9.909], [12.814, 13.282, 0.04], [11.796, 8.975, 4.572], [4.024, 3.344, 6.807], [11.701, 4.43, 9.626], [9.85, 1.274, 8.996], [11.373, 12.138, 7.309], [2.378, 6.632, 7.301], [2.241, 10.584, 10.5], [11.948, 2.531, 1.227], [6.179, 4.054, 14.127], [12.728, 1.361, 11.536], [3.957, 2.023, 2.718], [13.63, 10.586, 1.825], [0.284, 12.88, 8.819], [2.765, 7.705, 13.082], [8.453, 14.079, 14.272], [14.299, 0.295, 3.265], [0.17, 11.522, 5.252], [10.023, 7.288, 7.363], [13.335, 5.742, 6.517], [6.3, 7.087, 7.367], [9.622, 3.106, 12.749], [9.408, 9.754, 9.72], [2.846, 3.965, 11.633], [3.427, 0.454, 9.298], [6.306, 14.319, 3.19], [0.285, 6.575, 10.292]], "Te": [[13.245, 6.519, 1.489], [12.616, 10.91, 11.119], [4.573, 10.086, 5.113], [11.217, 7.052, 12.319], [6.54, 3.578, 10.022], [3.129, 10.402, 8.085]]}}, "run_times": ["melt and quench on a learned NEP in LAMMPS, and an anneal on PET-MAD-S 1.6, 6 runs (100 atoms): 1,077 to 1,268 s each on 4 vCPUs (AMD EPYC).", "r²SCAN+rVV10 relaxation in VASP, 6 runs (100 atoms): 302 to 1,131 s each on 16 vCPUs (AMD EPYC).", "r²SCAN response to a field in VASP, 4 runs (100 atoms): 936 to 2,833 s each on 16 vCPUs (AMD EPYC, Intel Xeon).", "r²SCAN+rVV10 force constants in VASP, 4 runs (100 atoms): 511 to 644 s each on 16 vCPUs (AMD EPYC).", "r²SCAN+rVV10 elastic constants in VASP, 6 runs (100 atoms): 714 to 2,853 s each on 16 vCPUs (AMD EPYC).", "HSE06 levels in VASP, 4 runs (100 atoms): 170 to 334 s each on 16 vCPUs (AMD EPYC, Intel Xeon).", "r²SCAN optical spectrum in VASP, 4 runs (100 atoms): 442 to 836 s each on 16 vCPUs (AMD EPYC)."]}